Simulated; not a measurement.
{"formula": "Co4Pt5", "space_group": "I4/mmm", "property": "magnetic ground state among collinear orders", "method": {"name": "r²SCAN", "program": "dft", "known_error": "On metals of V to Ni other than oxides and halides in our tests, it told rightly whether a magnet has a net moment or is an antiferromagnet in 82 of 96, made strong magnets' net moments 14% too large on average, and gave moments to 13 of 22 that have no magnetic order. Its competing phases and elements may have used one too. Put on one zero, their energies agreed within 0.13 meV per atom in nine of ten, but about one magnetic run in fifty ended in another state."}, "notes": ["The moments are spins alone, and a site's is that within a sphere whose radius is about 0.4 of its atom's shortest bond.", "A label such as Pt1 counts that element's sites, in the structure's order.", "The values with spin–orbit coupling rest on a further run, with no atom moved and the spins started along c. All the others leave it out.", "Moments that are too large can reverse the polarisation's sign, as they do in iron.", "r²SCAN puts the magnetic metals Cr, Fe and Co too low in energy beside many of their compounds, so one that has been made can seem unstable, most of all where that element is among its competing phases.", "In our tests r²SCAN made most magnetic metals' net moments too large, a few by over half. A weak moment can be several times too large, and even a large one may not be real."], "caution": "Some of these results are doubtful; see the notes after them.", "values": {"magnetic_order": "ferromagnetic", "kind_of_order_is_decided_in_this_method": true, "net_moment_μB_per_formula_unit": 9.46, "magnetisation_T": 0.9, "site_moments_μB": {"Co": 2.16, "Pt1": 0.24, "Pt2": 0.28}, "spin_polarisation_at_fermi_level_percent": -39, "with_spin_orbit": {"sizes_of_spin_moments_μB": {"Co": 2.16, "Pt": 0.28}, "net_spin_moment_μB_per_formula_unit": 9.5}, "without_it_on_the_same_k_points": {"sizes_of_spin_moments_μB": {"Co": 2.17, "Pt": 0.27}, "net_spin_moment_μB_per_formula_unit": 9.52}, "list_of_orders": [{"order": "parallel spins", "energy_meV_per_magnetic_atom": 0}, {"order": "spins opposed in none of the Co–Co pairs at 2.37 Å, none at 2.54 Å and half at 3.97 Å", "energy_meV_per_magnetic_atom": 27}, {"order": "spins opposed in none of the Co–Co pairs at 2.37 Å, none at 2.54 Å and all at 3.97 Å", "energy_meV_per_magnetic_atom": 35}, {"order": "spins opposed in none of the Co–Co pairs at 2.37 Å, half at 2.54 Å and none at 3.97 Å", "energy_meV_per_magnetic_atom": 151}, {"order": "spins opposed in all of the Co–Co pairs at 2.37 Å, half at 2.54 Å and all at 3.97 Å", "energy_meV_per_magnetic_atom": 272}]}, "structure": {"cell": {"a": 7.987, "c": 3.822}, "sites": [["Co", "8i", 0.3517, 0, 0], ["Pt", "2a", 0, 0, 0], ["Pt", "8h", 0.3294, 0.3294, 0]], "relaxed_in": "r²SCAN", "starting_structure": "a calculated one from the Alexandria database"}, "ground_state": {"method": "r²SCAN", "program": "dft", "energy_above_hull_meV_per_atom": 48}, "notes_on_the_results": {"notes": ["By their coarse meshes of k-points, the list's energies can be several meV off.", "The polarisation is averaged over about 0.1 eV, and is negative since it favours the minority spin.", "Another structure of this formula, one from Alexandria in space group I4/mmm too but with its atoms arranged differently, lies 9 meV per atom below the crystal.", "This is the lowest state found from 14 collinear starts. The list's distances and energies, per Co, are from rougher runs with fewer k-points, on the structure relaxed from parallel spins. With the two compared states relaxed and with the full k-points, the best other state lies 22 meV per Co higher. The list leaves out further states, from +161 up."]}}